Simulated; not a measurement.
{"material": "amorphous Ti₅₀Zr₃₁B₁₉", "family": "amorphous metals", "design": {"base": "Ti", "second": "Zr", "second_percent": 31, "third": "B", "third_percent": 19, "fourth": null, "fourth_percent": 0}, "nominal_atomic_percent": {"B": 19.0, "Ti": 50.0, "Zr": 31.0}, "method": "One cell of this glass, which learned potentials quenched from the melt and DFT then relaxed. One cell's values scatter about the glass's. So fast a quench leaves more disorder than a real glass has, and the composition may really crystallise or unmix. VASP then calculated the cells in r²SCAN at one k-point, without spin. A cell counts as relaxed if no force is over 0.15 eV/Å. A learned potential proposes how the ions follow a strain, and directions in which it slides are pinned. That can leave one cell's modulus a fifth too high. The moduli are Voigt's averages, an upper bound. Neighbours are counted within the mean of their solid-angle shells (but within 0.4 Å of the sum of their covalent radii for a pair of B or P with B, Si, P or Ge), and their means are over the atoms. The mean bond length averages each kind of bond's median. The formation energy is from the elements' crystals and molecules, whose runs had their own cutoff and k-meshes, with no correction.", "check_against_measurements": {"summary": "Against measurements on amorphous metals, this method's mean error, and its root-mean-square error in a change, were: density 3% high and 9% (31 cases); Young's modulus 9% low and 17% (58 cases, and 2 with no value). Over amorphous materials of all sorts, they were 1% high and 2% for 50 bond lengths, and 1% high and 13% for 53 coordination numbers. No formation energy or thermal conductivity was compared. Magnetisations were compared almost only for alloys rich in Fe, Co and Ni. The spins start parallel, so a dilute alloy can keep a moment here and really be no ferromagnet, as Co₄₅Y₅₅ did, with 0.12 T.", "properties": {"density": {"bar": "missed, with an error in a change of 9%, against a bar of 5.5% and 80% for predicting no change", "least_change_taken_as_resolved": "10%"}, "Young's modulus": {"bar": "missed, with an error in a change of 17% (20% among films), against a bar of 11% and 81% for predicting no change", "least_change_taken_as_resolved": "22%"}}}, "caution": "Some of these results are doubtful; see the notes after them.", "atoms_in_the_cell": {"B": 20, "Ti": 52, "Zr": 32}, "density_g_per_cm3": 5.347, "mean_coordination": 11.885, "mean_bond_length_angstrom": 2.86, "formation_energy_ev_per_atom": -0.104, "failures": ["It gave no elastic constants. They came out unstable, which this method's noise can cause."], "structure_from_the_learned_potential": {"cubic_cell_side_angstrom": 12.097, "positions_angstrom": {"B": [[11.496, 2.779, 5.735], [8.799, 1.944, 1.172], [11.343, 5.915, 4.063], [7.386, 6.048, 3.93], [5.782, 9.304, 4.0], [7.197, 11.172, 8.494], [2.397, 10.037, 2.626], [1.396, 11.251, 1.796], [0.991, 11.321, 7.735], [3.708, 9.984, 10.063], [11.169, 8.328, 8.017], [11.679, 11.239, 2.139], [7.089, 4.441, 4.672], [10.233, 5.144, 2.934], [11.911, 3.031, 9.45], [8.149, 6.264, 6.99], [6.71, 11.471, 10.175], [1.679, 6.898, 1.78], [7.013, 5.896, 5.704], [0.143, 4.411, 8.416]], "Ti": [[2.347, 11.912, 9.672], [9.073, 0.281, 7.879], [10.535, 3.296, 1.323], [3.547, 6.135, 0.423], [1.029, 9.579, 9.371], [4.854, 8.705, 11.883], [8.32, 3.864, 2.871], [5.312, 1.765, 1.598], [10.636, 9.965, 3.906], [5.544, 2.509, 4.411], [10.901, 10.287, 7.087], [4.95, 11.778, 8.542], [3.53, 8.066, 2.334], [10.842, 7.577, 5.879], [7.826, 10.116, 3.082], [7.164, 4.006, 7.01], [3.279, 3.018, 2.484], [5.987, 9.362, 9.505], [9.638, 7.299, 3.268], [1.086, 2.277, 7.757], [3.295, 9.731, 7.85], [1.039, 9.419, 6.459], [3.982, 1.927, 9.843], [8.103, 8.025, 10.85], [11.732, 3.663, 3.644], [6.702, 0.996, 6.686], [5.538, 11.708, 4.683], [4.235, 3.534, 11.995], [0.546, 2.043, 11.251], [11.652, 0.595, 6.15], [7.377, 0.63, 12.059], [10.539, 0.941, 3.478], [6.026, 6.381, 11.326], [0.079, 4.956, 6.109], [4.883, 4.767, 5.49], [9.879, 12.081, 0.913], [9.339, 5.254, 5.204], [10.211, 6.144, 7.985], [0.525, 9.106, 1.66], [1.29, 7.437, 11.613], [2.675, 10.054, 0.183], [2.734, 1.065, 0.357], [11.644, 6.341, 1.604], [4.397, 2.384, 7.076], [6.016, 6.863, 7.54], [8.898, 10.889, 10.341], [0.882, 11.075, 4.102], [7.185, 10.098, 0.184], [4.754, 11.659, 11.305], [0.526, 1.303, 1.937], [3.502, 9.729, 4.684], [5.295, 7.196, 4.563]], "Zr": [[3.599, 7.353, 9.681], [2.766, 4.625, 7.395], [1.801, 2.51, 4.993], [8.632, 11.298, 5.502], [3.202, 0.3, 3.142], [11.443, 0.298, 9.184], [2.938, 0.032, 6.36], [0.814, 6.813, 8.525], [8.005, 8.089, 5.281], [6.755, 7.74, 2.03], [3.054, 7.248, 6.367], [11.123, 4.939, 10.714], [9.828, 9.068, 1.04], [8.588, 8.855, 8.102], [9.71, 2.098, 10.927], [2.023, 4.249, 10.14], [1.31, 4.255, 1.011], [5.093, 10.603, 1.995], [8.075, 5.377, 9.509], [2.356, 5.464, 3.744], [7.602, 0.873, 2.951], [0.114, 11.151, 11.738], [10.808, 8.205, 10.413], [10.162, 3.131, 7.873], [7.262, 3.585, 0.002], [0.883, 7.942, 3.988], [6.998, 1.807, 9.392], [5.555, 4.896, 2.433], [5.926, 9.763, 6.56], [8.95, 5.915, 0.752], [5.185, 4.504, 9.265], [8.994, 2.383, 5.296]]}}, "structure_relaxed_by_dft": {"cubic_cell_side_angstrom": 12.043, "positions_angstrom": {"B": [[11.217, 2.802, 5.593], [8.762, 1.916, 1.188], [11.172, 5.937, 4.067], [7.398, 6.019, 3.858], [5.65, 9.26, 3.942], [7.333, 10.691, 8.415], [2.496, 10.099, 2.565], [1.432, 11.235, 1.804], [0.718, 11.448, 7.609], [3.738, 9.882, 9.988], [11.179, 8.306, 7.993], [11.666, 11.184, 2.124], [7.063, 4.428, 4.625], [10.17, 5.169, 2.875], [11.819, 3.042, 9.409], [8.142, 6.269, 6.979], [6.917, 11.467, 9.934], [1.762, 6.797, 1.782], [7.057, 5.866, 5.648], [0.083, 4.412, 8.384]], "Ti": [[2.321, 11.806, 9.652], [8.516, 0.568, 8.453], [10.535, 3.33, 1.357], [3.679, 6.06, 0.435], [1.102, 9.615, 9.165], [4.858, 8.637, 11.839], [8.277, 3.732, 2.873], [5.403, 1.621, 1.486], [10.513, 10.087, 4.067], [5.651, 2.477, 4.26], [10.76, 10.337, 7.415], [5.148, 11.715, 8.421], [3.536, 8.085, 2.315], [10.748, 7.619, 5.848], [7.738, 10.051, 3.228], [7.251, 4.071, 7.047], [3.348, 2.948, 2.413], [6.013, 9.244, 9.529], [9.609, 7.373, 3.236], [1.048, 2.163, 7.699], [3.46, 9.516, 7.712], [1.004, 9.378, 6.411], [3.51, 1.838, 9.5], [8.193, 7.93, 10.962], [11.745, 3.764, 3.592], [6.484, 1.383, 6.794], [5.6, 11.604, 4.699], [4.227, 3.323, 11.728], [0.655, 2.081, 11.208], [11.4, 0.575, 6.117], [7.537, 0.587, 11.797], [10.536, 1.007, 3.466], [6.002, 6.357, 11.049], [0.065, 5.032, 6.043], [4.957, 4.736, 5.61], [9.979, 0.093, 0.833], [9.334, 5.171, 5.171], [10.231, 6.044, 7.925], [0.653, 9.04, 1.697], [1.414, 7.431, 11.618], [2.685, 10.095, 0.106], [2.768, 0.937, 0.37], [11.595, 6.343, 1.558], [4.014, 2.321, 6.731], [5.952, 6.774, 7.496], [9.043, 10.569, 10.346], [0.883, 11.034, 4.087], [7.117, 10.064, 0.126], [4.829, 11.62, 11.098], [0.528, 1.315, 1.907], [3.393, 9.619, 4.664], [5.311, 7.118, 4.544]], "Zr": [[3.603, 7.309, 9.637], [2.572, 4.541, 7.202], [1.59, 2.417, 4.937], [8.43, 11.303, 5.874], [3.183, 0.393, 3.272], [11.284, 0.456, 9.175], [2.864, 11.934, 6.417], [0.847, 6.782, 8.473], [7.959, 8.085, 5.263], [6.677, 7.72, 2.0], [3.037, 7.081, 6.288], [11.112, 4.987, 10.699], [9.811, 9.217, 1.123], [8.57, 8.538, 8.157], [9.73, 2.266, 10.907], [1.997, 4.369, 10.09], [1.424, 4.284, 1.014], [5.073, 10.629, 1.971], [8.028, 5.367, 9.478], [2.67, 5.385, 3.732], [7.682, 0.68, 2.912], [0.186, 11.092, 11.685], [10.923, 8.133, 10.454], [10.064, 3.085, 7.788], [7.181, 3.65, 0.106], [0.856, 7.74, 3.984], [6.532, 2.12, 9.685], [5.599, 4.894, 2.437], [5.928, 9.58, 6.566], [8.884, 5.858, 0.856], [4.966, 4.451, 8.959], [8.721, 2.337, 5.254]]}}, "notes_on_the_results": {"known_limit": "This method's moduli of metallic glasses are probably too high for r²SCAN, because DFT's stresses are taken along the ions' moves that a learned potential proposes. "}, "run_times": ["melt and quench on the learned potential PET-MAD-S 1.6 (with VASP's single points, to correct its pressure), 6 runs (96 to 104 atoms): 5,464 to 7,022 s each on 4 vCPUs (AMD EPYC).", "r²SCAN relaxation in VASP, 6 runs (96 to 104 atoms): 1,952 to 2,663 s each on 16 vCPUs (AMD EPYC, Intel Xeon).", "r²SCAN elastic constants in VASP, 5 runs (96 to 104 atoms): 1,621 to 3,948 s each on 16 vCPUs (AMD EPYC, Intel Xeon).", "r²SCAN elastic constants in VASP, with no result: 2,993 s on 16 vCPUs (Intel Xeon)."]}